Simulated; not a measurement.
{"formula": "Co3In2S2", "space_group": "R-3m", "property": "surface energy and work function", "of": {"face": "(0 0 0 1)", "terminations": ["In, with S at 0.76 Å beneath it as cut", "S, with Co3In at 1.52 Å beneath it as cut"]}, "method": {"name": "r²SCAN on a slab", "program": "dft", "known_error": "In our r²SCAN tests on four faces of Fe and Ni, work functions were 0.25 to 1.0 eV too low, and Fe's mean surface energy matched measurement; other magnets' are untested."}, "notes": ["The surface stress is rough: in our test on one face of a metal, it went from 0.8 to 1.9 N/m with the mesh and the thickness.", "The moments are sizes, for each element's outermost atoms, however deep those lie. Each is within a sphere whose radius is about 0.4 of its atom's shortest bond, so a change in that bond at the face changes the value by that alone.", "The cut breaks 20.5 In–S (3.04 to 3.16 Å) and 12.3 Co–In (2.74 to 2.75 Å) bonds per nm², for the two new faces together.", "The slab's two sides differ, so its energy and stress are their means, and any pair of numbers is in the order of the terminations.", "The slab is bare and stoichiometric. A learned potential (PET-OMat) chose its cut and starting positions, from which r²SCAN relaxed it, with its middle held. A reconstruction may have been missed, and no other thickness was tried.", "The remaining notes are on the crystal's structure and ground state.", "r²SCAN can give a metal moments that are too large, or that the real one lacks, and can choose the wrong order.", "r²SCAN puts the magnetic metals Cr, Fe and Co too low in energy beside many of their compounds, so this crystal's energy above the hull may be too high."], "caution": "Some of these results are doubtful; see the notes after them.", "values": {"mean_surface_energy_J_per_m2": 0.8, "work_function_eV": [4.75, 5.25], "mean_tensile_surface_stress_averaged_over_directions_N_per_m": 0.5, "outer_atoms_move_out_from_slab_middle_A": [{"In": 0.02}, {"S": 0.06}], "moment_within_spheres_of_topmost_atoms_μB": [{"Co": 0.87}, {"Co": 1.31}], "their_moment_within_spheres_in_the_crystal_μB": [{"Co": 0.9}, {"Co": 0.9}]}, "structure": {"cell": {"a": 5.302, "c": 13.696}, "sites": [["Co", "9d", 0.5, 0, 0.5], ["In", "3a", 0, 0, 0], ["In", "3b", 0, 0, 0.5], ["S", "6c", 0, 0, 0.2779]], "relaxed_in": "r²SCAN", "starting_structure": "a measured one from the Crystallography Open Database", "slab": {"atoms": 28, "thickness_A": 18.3, "surface_cell": {"a": 5.28, "b": 5.31, "gamma": 119.8}}}, "ground_state": {"method": "r²SCAN", "program": "dft", "energy_above_hull_meV_per_atom": 74, "magnetic_order": "antiferromagnetic"}, "notes_on_the_results": {"notes": ["Those differ slightly, which adds to the error of any difference between the runs, and can by itself fail a check.", "The slab was started in the crystal's magnetic order, and no other was tried, but the spins of some Co atoms near a face turned over.", "Another cut of this face gives 0.79 J/m².", "The remaining notes are on the crystal's structure and ground state.", "In its magnetic order, a distortion strains the crystal by up to 0.6% and shifts atoms by up to 0.03 Å, which is averaged out in the structure that is given.", "The ground state's bands, in r²SCAN, touch or overlap only slightly, and that functional can close a real gap."]}, "run_times": {"this_property": ["The learned potential PET-OMat, first guess at the structure, which DFT may not use (14 atoms): 10 s on 4 vCPUs (Intel Xeon).", "The learned potential PET-OMat, screening and relaxations of candidate slabs, 4 runs: from 67 s (at most 110 atoms, 1 face) to 4.3 min (at most 96 atoms, 11 faces) on 16 vCPUs, summing to 7.8 min.", "r²SCAN relaxation in a fixed cell, with its SCF unconverged (28 atoms, 49 k-points, spin-polarised, cell with vacuum): 9.3 min on 16 vCPUs (AMD EPYC).", "r²SCAN relaxation in a fixed cell (28 atoms, 49 k-points, spin-polarised, cell with vacuum, 6 steps): 29 min on 32 vCPUs (AMD EPYC).", "r²SCAN single point, 9 runs (spin-polarised): from 2.2 min (14 atoms, 990 k-points) to 10 min (28 atoms, 528 k-points) on 16 vCPUs, summing to 50 min.", "r²SCAN relaxation in a fixed cell, 4 runs (28 k-points, spin-polarised, cell with vacuum): from 4.0 min (42 atoms, 5 steps) to 7.0 min (56 atoms, 5 steps) on 16 vCPUs (AMD EPYC), summing to 21 min.", "Together these used 39 vCPU-hours.", "These runs were for 5 cuts of its faces together."]}}